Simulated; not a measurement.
{"formula": "Ti3IrPd2", "space_group": "P4/mmm", "property": "orbital make-up of the electronic states", "method": {"name": "r²SCAN, with Löwdin's projections of the states", "program": "our DFT code", "known_error": "In our tests on 61 crystals, our DFT code and VASP agreed within 0.05 eV on a centre and 1 point on a share nine times in ten, but another choice of orbitals often changes a share by 10 to 60% of itself, and typically moves a centre by 0.1 eV, or by 0.3 for an early metal's d and 0.7 for a metal's p."}, "notes": ["Our DFT code projects the states on free atoms' orbitals, made orthogonal by Löwdin's method, and our own script averages over energy, so counts and shares are approximate.", "A shell's centre is the mean energy of the middle 80% of its filled states, over all its element's atoms, and its marks are the means around their 10% and 90% points. Its count includes its share of the bonds, so a formally empty shell has one too.", "Energies are from the Fermi level, and states are counted down to −12 eV, or −17 for Ti 3d. A shell may have gaps between its marks, so its centre is a mean and needn't be a level. Weight in a distant band can pull a mark far out, and the centre too.", "Densities of states are of both spins, and are converged to about 5%, except beside narrow peaks and in dips. Those at the Fermi level are averaged over about 0.1 eV, so beside a steep edge they take in its tail.", "The rest of the states lies in shells that aren't named, such as most elements' outer s, or in no orbital, as between the atoms. Most metals' empty p shells aren't projected on, so their neighbours' counts and shares take in part of that weight.", "These states are calculated without spin–orbit coupling, which would split Ir 5d.", "The remaining notes are on the crystal's structure and ground state.", "r²SCAN can give a metal moments that are too large, or that the real one lacks, and can choose the wrong order."], "caution": "The crystal's structure or ground state is in some doubt; see the notes after the results.", "values": {"filled_shells": {"Ti 3d": {"electrons_per_atom": 2.8, "centre_eV": -2.08, "lower_mark_eV": -4.9, "upper_mark_eV": -0.2}, "Ir 5d": {"electrons_per_atom": 7.9, "centre_eV": -3.58, "lower_mark_eV": -5.3, "upper_mark_eV": -1.7}, "Pd 4d": {"electrons_per_atom": 9.2, "centre_eV": -3.82, "lower_mark_eV": -5.0, "upper_mark_eV": -2.3}}, "states_at_the_fermi_level_per_eV_per_atom": 0.92, "mean_states_per_eV_per_atom_in_ranges_from_the_fermi_level": {"−1.5 to 0 eV": 0.73, "−0.3 to 0 eV": 0.93, "0 to 0.3 eV": 0.89, "0 to 1.5 eV": 1.06}, "shares_at_the_fermi_level_percent": {"Ti 3d": 70, "Pd 4d": 10, "Ir 5d": 6, "the rest": 14}, "states_at_the_fermi_level_per_eV_per_atom_of_its_element": {"Ti 3d": 1.29, "Ir 5d": 0.33, "Pd 4d": 0.29}}, "structure": {"cell": {"a": 2.868, "c": 11.171}, "sites": [["Ti", "1a", 0, 0, 0], ["Ti", "2g", 0, 0, 0.3423], ["Ir", "1d", 0.5, 0.5, 0.5], ["Pd", "2h", 0.5, 0.5, 0.1697]], "relaxed_in": "r²SCAN", "starting_structure": "a calculated one from the Alexandria database"}, "ground_state": {"method": "r²SCAN", "program": "our DFT code", "energy_above_hull_meV_per_atom": 38, "magnetic_order": "antiferromagnetic", "kind_of_order_is_decided_in_this_method": false}, "repeats": [{"of": "the analysis of the shells", "report": ["Our own script projected VASP's r²SCAN states of our DFT code's structure on free atoms' orbitals, made orthogonal by Löwdin's method, so counts and shares are approximate.", "Filled states per atom, of the shells that this analysis covers, with their centre, and in brackets their mean energies around the 10% and the 90% mark: Ti 3d, 2.8 electrons at −2.08 eV (−4.88 to −0.21); Ir 5d, 7.9 electrons at −3.57 eV (−5.27 to −1.72); Pd 4d, 9.2 electrons at −3.82 eV (−5.02 to −2.33).", "Energies are from the Fermi level, and states are counted down to −12 eV, or −17 for Ti 3d. A shell may have gaps between its marks, and a little weight in a distant band can pull either one far out."]}, {"of": "the analysis of the Fermi level", "report": ["Our own script projected VASP's r²SCAN states of our DFT code's structure on free atoms' orbitals, made orthogonal by Löwdin's method, so counts and shares are approximate.", "States at the Fermi level, per eV and per atom of each element: Ti 3d 1.303, Ir 5d 0.334 and Pd 4d 0.297. So the states there are 70% Ti 3d, 6% Ir 5d, 11% Pd 4d and 14% in other orbitals.", "All the states, of both spins, per eV and atom: 0.935 at the Fermi level. Below it they average 0.930 over 0.3 eV and 0.734 over 1.5 eV, and above it 0.886 and 1.059.", "Within 1.5 eV of the Fermi level, and averaged over about 0.1 eV, that density is highest (1.41) at +1.45 eV. It is lowest (0.54) at −1.45 eV."]}], "notes_on_the_results": {"notes": ["Within 1.5 eV of the Fermi level the density of states, per eV and atom and averaged over about 0.1 eV, is highest (1.42) at +1.45 eV. Within 1.5 eV of the Fermi level it is lowest (0.54) at −1.45 eV.", "The remaining notes are on the crystal's structure and ground state.", "The magnetic order is undecided, since the lowest states are too close to rank with confidence."]}, "run_times": {"this_property": ["Our DFT code, r²SCAN single point with density of states (12 atoms, 432 k-points, 1,587-point k-mesh for the density of states, spin-polarised): 34 s on 16 vCPUs (AMD EPYC)."]}}